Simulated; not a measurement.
{"material": "amorphous Mg₀.₆Al₀.₄O₀.₈₇N₀.₂₂ on 4H-SiC", "family": "amorphous insulators on GaN and silicon carbide", "design": {"channel": "4H-SiC", "host": "Mg", "guest": "Al", "share": 0.4, "nitrogen": 0.2}, "what": "one periodic stack of amorphous Mg₀.₆Al₀.₄O₀.₈₇N₀.₂₂ and 4H-SiC(0001), with two interfaces", "formula": "Al24Mg36C120H24N16O60Si120", "method": "Quenched from the melt with the learned potential PET-MAD, and partly relaxed in r²SCAN with the channel's inner planes held. The barriers use this stack's line-up, HSE06 edges for the channel, and dielectric-dependent PBE0 edges for the vibrating glass. The channel is two mirrored halves, whose backs are capped with hydrogen and face each other across a gap.", "check_against_measurements": {"summary": "Barriers for holes were compared with 18 photoemission values from three groups, mostly of simple oxides on GaN. A change of insulator within one group's values was 0.63 eV off, against 1.03 eV for predicting no change, but among the metal oxides alone it was hardly better than predicting no change. Barriers for electrons failed the same check (1.6 eV off, no better than no change), and oxynitrides, the interface's own dipole and the other properties are unchecked.", "properties": {"barrier for holes": {"bar": "missed, with an error in a change of 0.63 eV, where 0.5 was allowed and predicting no change gives 1.03", "least_change_taken_as_resolved": "0.65 eV"}}, "failed": {"barrier for electrons": "an error in a change of 1.63 eV, against a bar of 0.50 and 1.60 for predicting no change"}}, "known_limit": "Against 12 measured cases on GaN and SiC, ten of this method's conduction edges were within about 0.8 eV, as often high as low. MgO's was about 3 eV too low, and that of an oxide of Al and Ti 1.5 eV too high. So a change in the barrier for electrons between insulators was no better than predicting none.", "caveats": ["By our own rule, a cell is partly crystallised if its cations' strongest Bragg peak is over half a perfect crystal's. Glassy ones have 0.15 to 0.4 of it, and some lie between.", "The hybrid's gaps of these glasses can miss those of real films by about 2 eV either way. Silica's is 9.9 eV against a measured 8.9 (Afanas'ev and Stesmans, 2000), and MgO's barriers on GaN are 2.3 eV for holes and 0.1 for electrons, against a measured 1.2 and 2.8 (Supardan and colleagues, 2019)."], "why_null": "On GaN, this method put the conduction edge about 3 eV too low for MgO, and 1.5 eV too high for an oxide of Al and Ti, so it gives no barrier for electrons for insulators like those.", "quench_ps": 13.8, "partly_crystallised": false, "strongest_bragg_peak_of_the_cations": 0.292, "barriers_ev": {"electrons": null, "holes": 1.917}, "r2scan_gap_at_one_k_point_ev": 2.432, "largest_force_left_ev_angstrom": 0.083, "structure_from_learned_potential": {"lattice_angstrom": [[9.228, 5.328, 0.0], [-9.228, 5.328, 0.0], [0.0, 0.0, 45.454]], "sites_fractional": [["Si", 0.0005, 0.5043, 0.6034], ["Si", 0.1687, 0.8366, 0.6035], ["Si", 0.0041, 0.0035, 0.6003], ["Si", 0.1693, 0.3384, 0.6024], ["Si", 0.329, 0.6687, 0.6031], ["Si", 0.3344, 0.1704, 0.6043], ["Si", 0.4993, 0.4998, 0.6039], ["Si", 0.6666, 0.8368, 0.6018], ["Si", 0.5007, 0.0066, 0.604], ["Si", 0.6679, 0.3378, 0.603], ["Si", 0.8325, 0.676, 0.6056], ["Si", 0.8389, 0.1711, 0.604], ["C", 0.1639, 0.669, 0.5886], ["C", 0.3355, 0.0049, 0.5897], ["C", 0.1702, 0.1719, 0.5888], ["C", 0.3343, 0.5025, 0.589], ["C", 0.5003, 0.8393, 0.5898], ["C", 0.5006, 0.3339, 0.5895], ["C", 0.6657, 0.6692, 0.5896], ["C", 0.8353, 0.0029, 0.589], ["C", 0.6698, 0.1706, 0.5903], ["C", 0.8333, 0.5061, 0.5908], ["C", 0.0005, 0.8355, 0.589], ["C", 0.0023, 0.3381, 0.5894], ["Si", 0.1658, 0.6667, 0.5476], ["Si", 0.334, 0.001, 0.5479], ["Si", 0.168, 0.1679, 0.5472], ["Si", 0.3333, 0.5003, 0.5477], ["Si", 0.4998, 0.8346, 0.5478], ["Si", 0.4998, 0.333, 0.5478], ["Si", 0.6665, 0.6669, 0.5479], ["Si", 0.8334, 0.0003, 0.5473], ["Si", 0.6669, 0.1671, 0.548], ["Si", 0.8333, 0.5015, 0.5482], ["Si", 0.9996, 0.8329, 0.5476], ["Si", 0.0007, 0.3346, 0.5477], ["C", 0.1667, 0.5, 0.5338], ["C", 0.3333, 0.8333, 0.5338], ["C", 0.1667, 1.0, 0.5338], ["C", 0.3333, 0.3333, 0.5338], ["C", 0.5, 0.6667, 0.5338], ["C", 0.5, 0.1667, 0.5338], ["C", 0.6667, 0.5, 0.5338], ["C", 0.8333, 0.8333, 0.5338], ["C", 0.6667, 1.0, 0.5338], ["C", 0.8333, 0.3333, 0.5338], ["C", 0.0, 0.6667, 0.5338], ["C", 0.0, 0.1667, 0.5338], ["Si", 0.1667, 0.5, 0.4921], ["Si", 0.3333, 0.8333, 0.4921], ["Si", 0.1667, 1.0, 0.4921], ["Si", 0.3333, 0.3333, 0.4921], ["Si", 0.5, 0.6667, 0.4921], ["Si", 0.5, 0.1667, 0.4921], ["Si", 0.6667, 0.5, 0.4921], ["Si", 0.8333, 0.8333, 0.4921], ["Si", 0.6667, 1.0, 0.4921], ["Si", 0.8333, 0.3333, 0.4921], ["Si", 0.0, 0.6667, 0.4921], ["Si", 0.0, 0.1667, 0.4921], ["C", 0.1667, 0.6667, 0.4782], ["C", 0.3333, 0.0, 0.4782], ["C", 0.1667, 0.1667, 0.4782], ["C", 0.3333, 0.5, 0.4782], ["C", 0.5, 0.8333, 0.4782], ["C", 0.5, 0.3333, 0.4782], ["C", 0.6667, 0.6667, 0.4782], ["C", 0.8333, 0.0, 0.4782], ["C", 0.6667, 0.1667, 0.4782], ["C", 0.8333, 0.5, 0.4782], ["C", 0.0, 0.8333, 0.4782], ["C", 0.0, 0.3333, 0.4782], ["Si", 0.1667, 0.6667, 0.4367], ["Si", 0.3333, 0.0, 0.4367], ["Si", 0.1667, 0.1667, 0.4367], ["Si", 0.3333, 0.5, 0.4367], ["Si", 0.5, 0.8333, 0.4367], ["Si", 0.5, 0.3333, 0.4367], ["Si", 0.6667, 0.6667, 0.4367], ["Si", 0.8333, 0.0, 0.4367], ["Si", 0.6667, 0.1667, 0.4367], ["Si", 0.8333, 0.5, 0.4367], ["Si", 0.0, 0.8333, 0.4367], ["Si", 0.0, 0.3333, 0.4367], ["C", 1.0, 0.5, 0.423], ["C", 0.1667, 0.8333, 0.423], ["C", 0.0, 0.0, 0.423], ["C", 0.1667, 0.3333, 0.423], ["C", 0.3333, 0.6667, 0.423], ["C", 0.3333, 0.1667, 0.423], ["C", 0.5, 0.5, 0.423], ["C", 0.6667, 0.8333, 0.423], ["C", 0.5, 1.0, 0.423], ["C", 0.6667, 0.3333, 0.423], ["C", 0.8333, 0.6667, 0.423], ["C", 0.8333, 0.1667, 0.423], ["Si", 1.0, 0.5, 0.3813], ["Si", 0.1667, 0.8333, 0.3813], ["Si", 0.0, 0.0, 0.3813], ["Si", 0.1667, 0.3333, 0.3813], ["Si", 0.3333, 0.6667, 0.3813], ["Si", 0.3333, 0.1667, 0.3813], ["Si", 0.5, 0.5, 0.3813], ["Si", 0.6667, 0.8333, 0.3813], ["Si", 0.5, 1.0, 0.3813], ["Si", 0.6667, 0.3333, 0.3813], ["Si", 0.8333, 0.6667, 0.3813], ["Si", 0.8333, 0.1667, 0.3813], ["C", 0.1667, 0.6667, 0.3675], ["C", 0.3333, 0.0, 0.3675], ["C", 0.1667, 0.1667, 0.3675], ["C", 0.3333, 0.5, 0.3675], ["C", 0.5, 0.8333, 0.3675], ["C", 0.5, 0.3333, 0.3675], ["C", 0.6667, 0.6667, 0.3675], ["C", 0.8333, 0.0, 0.3675], ["C", 0.6667, 0.1667, 0.3675], ["C", 0.8333, 0.5, 0.3675], ["C", 0.0, 0.8333, 0.3675], ["C", 0.0, 0.3333, 0.3675], ["H", 0.1667, 0.6667, 0.3439], ["H", 0.3333, 0.0, 0.3439], ["H", 0.1667, 0.1667, 0.3439], ["H", 0.3333, 0.5, 0.3439], ["H", 0.5, 0.8333, 0.3439], ["H", 0.5, 0.3333, 0.3439], ["H", 0.6667, 0.6667, 0.3439], ["H", 0.8333, 0.0, 0.3439], ["H", 0.6667, 0.1667, 0.3439], ["H", 0.8333, 0.5, 0.3439], ["H", 0.0, 0.8333, 0.3439], ["H", 0.0, 0.3333, 0.3439], ["Si", 0.9997, 0.504, 1.0], ["Si", 0.1678, 0.8381, 0.0005], ["Si", 0.9972, 0.0025, 0.9996], ["Si", 0.1655, 0.3363, 0.0003], ["Si", 0.3367, 0.667, 0.0009], ["Si", 0.3311, 0.1671, 0.0009], ["Si", 0.5041, 0.4998, 0.9981], ["Si", 0.6666, 0.8338, 0.9995], ["Si", 0.4974, 0.0, 0.001], ["Si", 0.6678, 0.3306, 0.9968], ["Si", 0.8361, 0.6657, 0.0002], ["Si", 0.8236, 0.1637, 0.0002], ["C", 0.1695, 0.6695, 0.0133], ["C", 0.332, 0.0018, 0.0144], ["C", 0.1647, 0.1684, 0.0137], ["C", 0.3364, 0.5005, 0.0137], ["C", 0.5008, 0.8333, 0.0144], ["C", 0.5019, 0.3338, 0.0126], ["C", 0.6682, 0.6672, 0.0125], ["C", 0.831, 0.0002, 0.0136], ["C", 0.6628, 0.167, 0.0144], ["C", 0.8319, 0.498, 0.0136], ["C", 0.9998, 0.8357, 0.0139], ["C", 0.9962, 0.3333, 0.0128], ["Si", 0.1672, 0.6673, 0.0554], ["Si", 0.3331, 0.0004, 0.0558], ["Si", 0.1663, 0.167, 0.0554], ["Si", 0.3345, 0.5001, 0.0554], ["Si", 0.5004, 0.8332, 0.0557], ["Si", 0.501, 0.3338, 0.0547], ["Si", 0.6667, 0.6665, 0.0549], ["Si", 0.8327, 0.9998, 0.0553], ["Si", 0.6661, 0.1674, 0.0554], ["Si", 0.8325, 0.4989, 0.0551], ["Si", 0.9999, 0.8338, 0.0554], ["Si", 0.999, 0.3332, 0.055], ["C", 0.1667, 0.5, 0.0691], ["C", 0.3333, 0.8333, 0.0691], ["C", 0.1667, 1.0, 0.0691], ["C", 0.3333, 0.3333, 0.0691], ["C", 0.5, 0.6667, 0.0691], ["C", 0.5, 0.1667, 0.0691], ["C", 0.6667, 0.5, 0.0691], ["C", 0.8333, 0.8333, 0.0691], ["C", 0.6667, 1.0, 0.0691], ["C", 0.8333, 0.3333, 0.0691], ["C", 0.0, 0.6667, 0.0691], ["C", 0.0, 0.1667, 0.0691], ["Si", 0.1667, 0.5, 0.1108], ["Si", 0.3333, 0.8333, 0.1108], ["Si", 0.1667, 1.0, 0.1108], ["Si", 0.3333, 0.3333, 0.1108], ["Si", 0.5, 0.6667, 0.1108], ["Si", 0.5, 0.1667, 0.1108], ["Si", 0.6667, 0.5, 0.1108], ["Si", 0.8333, 0.8333, 0.1108], ["Si", 0.6667, 1.0, 0.1108], ["Si", 0.8333, 0.3333, 0.1108], ["Si", 0.0, 0.6667, 0.1108], ["Si", 0.0, 0.1667, 0.1108], ["C", 0.1667, 0.6667, 0.1247], ["C", 0.3333, 0.0, 0.1247], ["C", 0.1667, 0.1667, 0.1247], ["C", 0.3333, 0.5, 0.1247], ["C", 0.5, 0.8333, 0.1247], ["C", 0.5, 0.3333, 0.1247], ["C", 0.6667, 0.6667, 0.1247], ["C", 0.8333, 0.0, 0.1247], ["C", 0.6667, 0.1667, 0.1247], ["C", 0.8333, 0.5, 0.1247], ["C", 0.0, 0.8333, 0.1247], ["C", 0.0, 0.3333, 0.1247], ["Si", 0.1667, 0.6667, 0.1662], ["Si", 0.3333, 0.0, 0.1662], ["Si", 0.1667, 0.1667, 0.1662], ["Si", 0.3333, 0.5, 0.1662], ["Si", 0.5, 0.8333, 0.1662], ["Si", 0.5, 0.3333, 0.1662], ["Si", 0.6667, 0.6667, 0.1662], ["Si", 0.8333, 0.0, 0.1662], ["Si", 0.6667, 0.1667, 0.1662], ["Si", 0.8333, 0.5, 0.1662], ["Si", 0.0, 0.8333, 0.1662], ["Si", 0.0, 0.3333, 0.1662], ["C", 1.0, 0.5, 0.1799], ["C", 0.1667, 0.8333, 0.1799], ["C", 0.0, 0.0, 0.1799], ["C", 0.1667, 0.3333, 0.1799], ["C", 0.3333, 0.6667, 0.1799], ["C", 0.3333, 0.1667, 0.1799], ["C", 0.5, 0.5, 0.1799], ["C", 0.6667, 0.8333, 0.1799], ["C", 0.5, 1.0, 0.1799], ["C", 0.6667, 0.3333, 0.1799], ["C", 0.8333, 0.6667, 0.1799], ["C", 0.8333, 0.1667, 0.1799], ["Si", 1.0, 0.5, 0.2216], ["Si", 0.1667, 0.8333, 0.2216], ["Si", 0.0, 0.0, 0.2216], ["Si", 0.1667, 0.3333, 0.2216], ["Si", 0.3333, 0.6667, 0.2216], ["Si", 0.3333, 0.1667, 0.2216], ["Si", 0.5, 0.5, 0.2216], ["Si", 0.6667, 0.8333, 0.2216], ["Si", 0.5, 1.0, 0.2216], ["Si", 0.6667, 0.3333, 0.2216], ["Si", 0.8333, 0.6667, 0.2216], ["Si", 0.8333, 0.1667, 0.2216], ["C", 0.1667, 0.6667, 0.2355], ["C", 0.3333, 0.0, 0.2355], ["C", 0.1667, 0.1667, 0.2355], ["C", 0.3333, 0.5, 0.2355], ["C", 0.5, 0.8333, 0.2355], ["C", 0.5, 0.3333, 0.2355], ["C", 0.6667, 0.6667, 0.2355], ["C", 0.8333, 0.0, 0.2355], ["C", 0.6667, 0.1667, 0.2355], ["C", 0.8333, 0.5, 0.2355], ["C", 0.0, 0.8333, 0.2355], ["C", 0.0, 0.3333, 0.2355], ["H", 0.1667, 0.6667, 0.259], ["H", 0.3333, 0.0, 0.259], ["H", 0.1667, 0.1667, 0.259], ["H", 0.3333, 0.5, 0.259], ["H", 0.5, 0.8333, 0.259], ["H", 0.5, 0.3333, 0.259], ["H", 0.6667, 0.6667, 0.259], ["H", 0.8333, 0.0, 0.259], ["H", 0.6667, 0.1667, 0.259], ["H", 0.8333, 0.5, 0.259], ["H", 0.0, 0.8333, 0.259], ["H", 0.0, 0.3333, 0.259], ["N", 0.495, 0.8653, 0.9098], ["Al", 0.9992, 0.1538, 0.6572], ["N", 0.8518, 0.1714, 0.6412], ["Al", 0.9545, 0.9037, 0.8937], ["O", 0.7579, 0.2271, 0.809], ["O", 0.5007, 0.8246, 0.6899], ["N", 0.83, 0.6892, 0.6437], ["Al", 0.785, 0.8116, 0.6635], ["Mg", 0.5283, 0.9884, 0.7156], ["Al", 0.0412, 0.8727, 0.8307], ["O", 0.6559, 0.6861, 0.6922], ["Mg", 0.1553, 0.0122, 0.9419], ["Mg", 0.7936, 0.0756, 0.8268], ["Al", 0.1659, 0.3606, 0.7117], ["O", 0.198, 0.4085, 0.7497], ["Mg", 0.9368, 0.6213, 0.8867], ["Al", 0.4838, 0.666, 0.7094], ["Mg", 0.8727, 0.0592, 0.9381], ["Mg", 0.8043, 0.6887, 0.7242], ["N", 0.5952, 0.5891, 0.8167], ["O", 0.4676, 0.6924, 0.7469], ["Al", 0.7388, 0.7134, 0.7916], ["N", 0.6114, 0.9591, 0.8535], ["O", 0.7174, 0.5342, 0.8954], ["Al", 0.5016, 0.8438, 0.9485], ["Al", 0.1771, 0.2602, 0.771], ["Mg", 0.3642, 0.8906, 0.8287], ["O", 0.5202, 0.2633, 0.7539], ["Mg", 0.2765, 0.5975, 0.7723], ["O", 0.2585, 0.4665, 0.9129], ["Mg", 0.6197, 0.1677, 0.7756], ["N", 0.3201, 0.6684, 0.6393], ["O", 0.3557, 0.9777, 0.8729], ["O", 0.8153, 0.5282, 0.6993], ["Al", 0.1003, 0.2005, 0.8333], ["O", 0.4507, 0.0778, 0.8055], ["Mg", 0.2833, 0.7726, 0.8919], ["O", 0.4988, 0.3003, 0.6903], ["O", 0.9963, 0.0127, 0.9636], ["Mg", 0.9406, 0.3384, 0.7859], ["O", 0.5041, 0.0242, 0.6425], ["Mg", 0.7082, 0.6415, 0.9345], ["Mg", 0.3012, 0.1365, 0.8746], ["Al", 0.5956, 0.3433, 0.8896], ["Mg", 0.5126, 0.7373, 0.832], ["Mg", 0.7009, 0.6284, 0.8572], ["Mg", 0.9012, 0.0095, 0.7679], ["Al", 0.9948, 0.0251, 0.7115], ["N", 0.6598, 0.3178, 0.9586], ["Al", 0.8516, 0.2289, 0.7194], ["N", 0.9308, 0.2648, 0.9165], ["O", 0.0868, 0.5439, 0.7917], ["O", 0.9201, 0.7934, 0.8614], ["O", 0.5152, 0.3041, 0.8538], ["O", 0.604, 0.0048, 0.7542], ["Al", 0.1628, 0.9959, 0.6555], ["O", 0.9422, 0.4886, 0.8587], ["O", 0.7941, 0.9017, 0.9045], ["O", 0.3405, 0.3208, 0.7928], ["O", 0.0215, 0.017, 0.6375], ["Mg", 0.9864, 0.5379, 0.7203], ["Mg", 0.6793, 0.0126, 0.6647], ["Mg", 0.8719, 0.2951, 0.8756], ["Al", 0.5546, 0.843, 0.7716], ["O", 0.9738, 0.7891, 0.9181], ["Mg", 0.5367, 0.445, 0.7749], ["O", 0.9526, 0.1511, 0.7326], ["O", 0.0648, 0.727, 0.7424], ["O", 0.7093, 0.603, 0.7602], ["O", 0.1761, 0.3621, 0.9647], ["O", 0.6659, 0.8393, 0.6392], ["O", 0.1645, 0.3252, 0.6403], ["O", 0.4137, 0.7705, 0.798], ["O", 0.299, 0.6737, 0.8552], ["O", 0.3431, 0.979, 0.7106], ["Al", 0.627, 0.8516, 0.8857], ["O", 0.6562, 0.8345, 0.9628], ["O", 0.7952, 0.1481, 0.9647], ["Mg", 0.0977, 0.2551, 0.8943], ["O", 0.665, 0.3327, 0.6408], ["O", 0.3275, 0.1653, 0.9644], ["N", 0.3328, 0.492, 0.6918], ["O", 0.1594, 0.8439, 0.9641], ["O", 0.8995, 0.8862, 0.7367], ["Al", 0.5083, 0.1904, 0.6603], ["Mg", 0.1108, 0.5928, 0.8344], ["Mg", 0.6629, 0.5097, 0.6669], ["O", 0.0997, 0.644, 0.9137], ["Mg", 0.8332, 0.3276, 0.6625], ["N", 0.6619, 0.2159, 0.895], ["O", 0.8499, 0.6633, 0.9643], ["O", 0.9266, 0.8003, 0.7997], ["Mg", 0.0411, 0.7053, 0.7841], ["N", 0.4945, 0.4893, 0.641], ["Mg", 0.1673, 0.5223, 0.6648], ["Al", 0.1625, 0.8364, 0.7125], ["O", 0.841, 0.344, 0.7467], ["O", 0.1488, 0.0611, 0.8371], ["Mg", 0.5974, 0.1956, 0.8347], ["Mg", 0.0798, 0.4587, 0.9318], ["Mg", 0.3403, 0.1384, 0.7827], ["O", 0.3565, 0.6652, 0.9632], ["Mg", 0.6687, 0.3412, 0.7199], ["N", 0.5022, 0.49, 0.9587], ["Al", 0.0202, 0.6912, 0.9448], ["Mg", 0.3416, 0.5375, 0.8754], ["Mg", 0.4835, 0.6613, 0.655], ["O", 0.1145, 0.0732, 0.9011], ["O", 0.0119, 0.3786, 0.698], ["O", 0.9915, 0.4992, 0.6405], ["Mg", 0.4289, 0.3961, 0.8311], ["O", 0.0076, 0.529, 0.9642], ["O", 0.1484, 0.7948, 0.8227], ["O", 0.7169, 0.8739, 0.7898], ["O", 0.5552, 0.6717, 0.8728], ["O", 0.2046, 0.1335, 0.7496], ["Al", 0.3386, 0.4928, 0.9476], ["N", 0.0209, 0.1897, 0.7961], ["O", 0.434, 0.277, 0.9101], ["Mg", 0.3616, 0.1705, 0.7214], ["O", 0.1309, 0.1987, 0.6895], ["N", 0.6907, 0.1755, 0.6953], ["O", 0.0872, 0.9321, 0.6923], ["Al", 0.3379, 0.3532, 0.6619], ["O", 0.4846, 0.9793, 0.9658], ["O", 0.8648, 0.9872, 0.681], ["N", 0.3302, 0.1704, 0.6443], ["O", 0.2516, 0.341, 0.8551], ["O", 0.1435, 0.6867, 0.6908], ["Al", 0.4872, 0.3084, 0.9473], ["Mg", 0.332, 0.8281, 0.6631], ["Al", 0.7588, 0.246, 0.9343], ["O", 0.9577, 0.1785, 0.8566], ["Mg", 0.9987, 0.6731, 0.6599], ["Al", 0.5348, 0.0243, 0.8855], ["N", 0.171, 0.8462, 0.6406]]}, "structure_after_r2scan": {"lattice_angstrom": [[9.228, 5.328, 0.0], [-9.228, 5.328, 0.0], [0.0, 0.0, 45.454]], "sites_fractional": [["Si", 0.9995, 0.5006, 0.6033], ["Si", 0.1681, 0.8337, 0.6034], ["Si", 0.0035, 0.0006, 0.6002], ["Si", 0.1679, 0.3353, 0.6021], ["Si", 0.3276, 0.6651, 0.6032], ["Si", 0.3331, 0.1675, 0.6038], ["Si", 0.4987, 0.4967, 0.6037], ["Si", 0.666, 0.8335, 0.6017], ["Si", 0.5001, 0.0035, 0.6037], ["Si", 0.6673, 0.3344, 0.6028], ["Si", 0.8317, 0.6723, 0.6054], ["Si", 0.8383, 0.1676, 0.604], ["C", 0.163, 0.6661, 0.5886], ["C", 0.3349, 0.0023, 0.5895], ["C", 0.169, 0.1692, 0.5886], ["C", 0.3335, 0.4997, 0.5888], ["C", 0.4998, 0.8364, 0.5899], ["C", 0.5003, 0.3312, 0.5893], ["C", 0.6651, 0.6665, 0.5894], ["C", 0.8346, 0.9997, 0.589], ["C", 0.6693, 0.1678, 0.5902], ["C", 0.8326, 0.5029, 0.5907], ["C", 0.0001, 0.833, 0.5889], ["C", 0.0014, 0.3353, 0.5893], ["Si", 0.1655, 0.6662, 0.5476], ["Si", 0.3339, 0.0006, 0.5478], ["Si", 0.1679, 0.1675, 0.5472], ["Si", 0.3331, 0.4998, 0.5477], ["Si", 0.4997, 0.834, 0.5479], ["Si", 0.4997, 0.3325, 0.5477], ["Si", 0.6664, 0.6664, 0.5478], ["Si", 0.8333, 0.9997, 0.5473], ["Si", 0.6669, 0.1666, 0.548], ["Si", 0.8332, 0.501, 0.5482], ["Si", 0.9995, 0.8323, 0.5476], ["Si", 0.0006, 0.3341, 0.5476], ["C", 0.1667, 0.5, 0.5338], ["C", 0.3333, 0.8333, 0.5338], ["C", 0.1667, 1.0, 0.5338], ["C", 0.3333, 0.3333, 0.5338], ["C", 0.5, 0.6667, 0.5338], ["C", 0.5, 0.1667, 0.5338], ["C", 0.6667, 0.5, 0.5338], ["C", 0.8333, 0.8333, 0.5338], ["C", 0.6667, 1.0, 0.5338], ["C", 0.8333, 0.3333, 0.5338], ["C", 0.0, 0.6667, 0.5338], ["C", 0.0, 0.1667, 0.5338], ["Si", 0.1667, 0.5, 0.4921], ["Si", 0.3333, 0.8333, 0.4921], ["Si", 0.1667, 1.0, 0.4921], ["Si", 0.3333, 0.3333, 0.4921], ["Si", 0.5, 0.6667, 0.4921], ["Si", 0.5, 0.1667, 0.4921], ["Si", 0.6667, 0.5, 0.4921], ["Si", 0.8333, 0.8333, 0.4921], ["Si", 0.6667, 1.0, 0.4921], ["Si", 0.8333, 0.3333, 0.4921], ["Si", 0.0, 0.6667, 0.4921], ["Si", 0.0, 0.1667, 0.4921], ["C", 0.1667, 0.6667, 0.4782], ["C", 0.3333, 0.0, 0.4782], ["C", 0.1667, 0.1667, 0.4782], ["C", 0.3333, 0.5, 0.4782], ["C", 0.5, 0.8333, 0.4782], ["C", 0.5, 0.3333, 0.4782], ["C", 0.6667, 0.6667, 0.4782], ["C", 0.8333, 0.0, 0.4782], ["C", 0.6667, 0.1667, 0.4782], ["C", 0.8333, 0.5, 0.4782], ["C", 0.0, 0.8333, 0.4782], ["C", 0.0, 0.3333, 0.4782], ["Si", 0.1667, 0.6667, 0.4367], ["Si", 0.3333, 0.0, 0.4367], ["Si", 0.1667, 0.1667, 0.4367], ["Si", 0.3333, 0.5, 0.4367], ["Si", 0.5, 0.8333, 0.4367], ["Si", 0.5, 0.3333, 0.4367], ["Si", 0.6667, 0.6667, 0.4367], ["Si", 0.8333, 0.0, 0.4367], ["Si", 0.6667, 0.1667, 0.4367], ["Si", 0.8333, 0.5, 0.4367], ["Si", 0.0, 0.8333, 0.4367], ["Si", 0.0, 0.3333, 0.4367], ["C", 1.0, 0.5, 0.423], ["C", 0.1667, 0.8333, 0.423], ["C", 0.0, 0.0, 0.423], ["C", 0.1667, 0.3333, 0.423], ["C", 0.3333, 0.6667, 0.423], ["C", 0.3333, 0.1667, 0.423], ["C", 0.5, 0.5, 0.423], ["C", 0.6667, 0.8333, 0.423], ["C", 0.5, 1.0, 0.423], ["C", 0.6667, 0.3333, 0.423], ["C", 0.8333, 0.6667, 0.423], ["C", 0.8333, 0.1667, 0.423], ["Si", 1.0, 0.5, 0.3813], ["Si", 0.1667, 0.8333, 0.3813], ["Si", 0.0, 0.0, 0.3813], ["Si", 0.1667, 0.3333, 0.3813], ["Si", 0.3333, 0.6667, 0.3813], ["Si", 0.3333, 0.1667, 0.3813], ["Si", 0.5, 0.5, 0.3813], ["Si", 0.6667, 0.8333, 0.3813], ["Si", 0.5, 1.0, 0.3813], ["Si", 0.6667, 0.3333, 0.3813], ["Si", 0.8333, 0.6667, 0.3813], ["Si", 0.8333, 0.1667, 0.3813], ["C", 0.1667, 0.6667, 0.3675], ["C", 0.3333, 0.0, 0.3675], ["C", 0.1667, 0.1667, 0.3675], ["C", 0.3333, 0.5, 0.3675], ["C", 0.5, 0.8333, 0.3675], ["C", 0.5, 0.3333, 0.3675], ["C", 0.6667, 0.6667, 0.3675], ["C", 0.8333, 0.0, 0.3675], ["C", 0.6667, 0.1667, 0.3675], ["C", 0.8333, 0.5, 0.3675], ["C", 0.0, 0.8333, 0.3675], ["C", 0.0, 0.3333, 0.3675], ["H", 0.1667, 0.6667, 0.3439], ["H", 0.3333, 0.0, 0.3439], ["H", 0.1667, 0.1667, 0.3439], ["H", 0.3333, 0.5, 0.3439], ["H", 0.5, 0.8333, 0.3439], ["H", 0.5, 0.3333, 0.3439], ["H", 0.6667, 0.6667, 0.3439], ["H", 0.8333, 0.0, 0.3439], ["H", 0.6667, 0.1667, 0.3439], ["H", 0.8333, 0.5, 0.3439], ["H", 0.0, 0.8333, 0.3439], ["H", 0.0, 0.3333, 0.3439], ["Si", 0.9987, 0.5007, 0.0002], ["Si", 0.1663, 0.8351, 0.0001], ["Si", 0.9971, 0.0001, 0.9997], ["Si", 0.1651, 0.3345, 0.0004], ["Si", 0.3361, 0.6645, 0.001], ["Si", 0.3307, 0.1649, 0.0012], ["Si", 0.5041, 0.4973, 0.9979], ["Si", 0.6674, 0.8337, 0.9996], ["Si", 0.4966, 0.9974, 0.0005], ["Si", 0.6682, 0.3289, 0.9966], ["Si", 0.836, 0.6638, 0.0007], ["Si", 0.8239, 0.1617, 0.0005], ["C", 0.1689, 0.6675, 0.0131], ["C", 0.3313, 0.9991, 0.0141], ["C", 0.1646, 0.1668, 0.0137], ["C", 0.3363, 0.4986, 0.0137], ["C", 0.5002, 0.8316, 0.0143], ["C", 0.5018, 0.3318, 0.0126], ["C", 0.6677, 0.6659, 0.0124], ["C", 0.8318, 0.999, 0.0138], ["C", 0.6622, 0.1647, 0.0142], ["C", 0.8316, 0.4959, 0.0139], ["C", 0.9998, 0.834, 0.014], ["C", 0.9961, 0.3313, 0.0129], ["Si", 0.1672, 0.6671, 0.0552], ["Si", 0.3329, 0.9997, 0.0556], ["Si", 0.1661, 0.1667, 0.0553], ["Si", 0.3346, 0.4998, 0.0553], ["Si", 0.5003, 0.833, 0.0556], ["Si", 0.5011, 0.3334, 0.0547], ["Si", 0.6664, 0.6662, 0.0548], ["Si", 0.8329, 0.9995, 0.0553], ["Si", 0.6656, 0.1669, 0.0553], ["Si", 0.8323, 0.4982, 0.0552], ["Si", 0.0, 0.8336, 0.0553], ["Si", 0.9988, 0.3328, 0.055], ["C", 0.1667, 0.5, 0.0691], ["C", 0.3333, 0.8333, 0.0691], ["C", 0.1667, 1.0, 0.0691], ["C", 0.3333, 0.3333, 0.0691], ["C", 0.5, 0.6667, 0.0691], ["C", 0.5, 0.1667, 0.0691], ["C", 0.6667, 0.5, 0.0691], ["C", 0.8333, 0.8333, 0.0691], ["C", 0.6667, 1.0, 0.0691], ["C", 0.8333, 0.3333, 0.0691], ["C", 0.0, 0.6667, 0.0691], ["C", 0.0, 0.1667, 0.0691], ["Si", 0.1667, 0.5, 0.1108], ["Si", 0.3333, 0.8333, 0.1108], ["Si", 0.1667, 1.0, 0.1108], ["Si", 0.3333, 0.3333, 0.1108], ["Si", 0.5, 0.6667, 0.1108], ["Si", 0.5, 0.1667, 0.1108], ["Si", 0.6667, 0.5, 0.1108], ["Si", 0.8333, 0.8333, 0.1108], ["Si", 0.6667, 1.0, 0.1108], ["Si", 0.8333, 0.3333, 0.1108], ["Si", 0.0, 0.6667, 0.1108], ["Si", 0.0, 0.1667, 0.1108], ["C", 0.1667, 0.6667, 0.1247], ["C", 0.3333, 0.0, 0.1247], ["C", 0.1667, 0.1667, 0.1247], ["C", 0.3333, 0.5, 0.1247], ["C", 0.5, 0.8333, 0.1247], ["C", 0.5, 0.3333, 0.1247], ["C", 0.6667, 0.6667, 0.1247], ["C", 0.8333, 0.0, 0.1247], ["C", 0.6667, 0.1667, 0.1247], ["C", 0.8333, 0.5, 0.1247], ["C", 0.0, 0.8333, 0.1247], ["C", 0.0, 0.3333, 0.1247], ["Si", 0.1667, 0.6667, 0.1662], ["Si", 0.3333, 0.0, 0.1662], ["Si", 0.1667, 0.1667, 0.1662], ["Si", 0.3333, 0.5, 0.1662], ["Si", 0.5, 0.8333, 0.1662], ["Si", 0.5, 0.3333, 0.1662], ["Si", 0.6667, 0.6667, 0.1662], ["Si", 0.8333, 0.0, 0.1662], ["Si", 0.6667, 0.1667, 0.1662], ["Si", 0.8333, 0.5, 0.1662], ["Si", 0.0, 0.8333, 0.1662], ["Si", 0.0, 0.3333, 0.1662], ["C", 1.0, 0.5, 0.1799], ["C", 0.1667, 0.8333, 0.1799], ["C", 0.0, 0.0, 0.1799], ["C", 0.1667, 0.3333, 0.1799], ["C", 0.3333, 0.6667, 0.1799], ["C", 0.3333, 0.1667, 0.1799], ["C", 0.5, 0.5, 0.1799], ["C", 0.6667, 0.8333, 0.1799], ["C", 0.5, 1.0, 0.1799], ["C", 0.6667, 0.3333, 0.1799], ["C", 0.8333, 0.6667, 0.1799], ["C", 0.8333, 0.1667, 0.1799], ["Si", 1.0, 0.5, 0.2216], ["Si", 0.1667, 0.8333, 0.2216], ["Si", 0.0, 0.0, 0.2216], ["Si", 0.1667, 0.3333, 0.2216], ["Si", 0.3333, 0.6667, 0.2216], ["Si", 0.3333, 0.1667, 0.2216], ["Si", 0.5, 0.5, 0.2216], ["Si", 0.6667, 0.8333, 0.2216], ["Si", 0.5, 1.0, 0.2216], ["Si", 0.6667, 0.3333, 0.2216], ["Si", 0.8333, 0.6667, 0.2216], ["Si", 0.8333, 0.1667, 0.2216], ["C", 0.1667, 0.6667, 0.2355], ["C", 0.3333, 0.0, 0.2355], ["C", 0.1667, 0.1667, 0.2355], ["C", 0.3333, 0.5, 0.2355], ["C", 0.5, 0.8333, 0.2355], ["C", 0.5, 0.3333, 0.2355], ["C", 0.6667, 0.6667, 0.2355], ["C", 0.8333, 0.0, 0.2355], ["C", 0.6667, 0.1667, 0.2355], ["C", 0.8333, 0.5, 0.2355], ["C", 0.0, 0.8333, 0.2355], ["C", 0.0, 0.3333, 0.2355], ["H", 0.1667, 0.6667, 0.259], ["H", 0.3333, 0.0, 0.259], ["H", 0.1667, 0.1667, 0.259], ["H", 0.3333, 0.5, 0.259], ["H", 0.5, 0.8333, 0.259], ["H", 0.5, 0.3333, 0.259], ["H", 0.6667, 0.6667, 0.259], ["H", 0.8333, 0.0, 0.259], ["H", 0.6667, 0.1667, 0.259], ["H", 0.8333, 0.5, 0.259], ["H", 0.0, 0.8333, 0.259], ["H", 0.0, 0.3333, 0.259], ["N", 0.4923, 0.8461, 0.9098], ["Al", 0.9968, 0.1455, 0.6574], ["N", 0.8514, 0.1652, 0.6412], ["Al", 0.9445, 0.8794, 0.894], ["O", 0.7509, 0.2041, 0.8084], ["O", 0.4995, 0.8125, 0.6895], ["N", 0.8284, 0.6821, 0.6435], ["Al", 0.7808, 0.8012, 0.6634], ["Mg", 0.5317, 0.9762, 0.7156], ["Al", 0.0338, 0.8483, 0.8307], ["O", 0.6519, 0.6739, 0.6918], ["Mg", 0.1589, 0.0122, 0.9427], ["Mg", 0.7919, 0.0572, 0.8265], ["Al", 0.1674, 0.3505, 0.7114], ["O", 0.1979, 0.3887, 0.7496], ["Mg", 0.9297, 0.5954, 0.8865], ["Al", 0.4802, 0.6529, 0.7089], ["Mg", 0.8559, 0.035, 0.9394], ["Mg", 0.7924, 0.6716, 0.7236], ["N", 0.5892, 0.5608, 0.8165], ["O", 0.4609, 0.6743, 0.7464], ["Al", 0.7325, 0.6876, 0.7914], ["N", 0.6051, 0.9439, 0.853], ["O", 0.7079, 0.5038, 0.8934], ["Al", 0.5008, 0.838, 0.9487], ["Al", 0.1709, 0.2372, 0.7706], ["Mg", 0.3566, 0.8641, 0.8289], ["O", 0.5161, 0.2419, 0.7537], ["Mg", 0.2719, 0.5762, 0.7722], ["O", 0.2588, 0.4591, 0.9129], ["Mg", 0.6124, 0.1448, 0.7755], ["N", 0.3178, 0.6627, 0.6393], ["O", 0.3484, 0.9532, 0.8733], ["O", 0.8142, 0.5166, 0.6992], ["Al", 0.0944, 0.1774, 0.8331], ["O", 0.4409, 0.0493, 0.8044], ["Mg", 0.2806, 0.7478, 0.8922], ["O", 0.5017, 0.2868, 0.6905], ["O", 0.9959, 0.0068, 0.9636], ["Mg", 0.935, 0.3173, 0.7859], ["O", 0.5032, 0.0207, 0.6422], ["Mg", 0.7124, 0.6034, 0.9334], ["Mg", 0.2917, 0.1092, 0.8738], ["Al", 0.5843, 0.3143, 0.8889], ["Mg", 0.5084, 0.7161, 0.8318], ["Mg", 0.6966, 0.6066, 0.8567], ["Mg", 0.8907, 0.9887, 0.7672], ["Al", 0.9937, 0.0121, 0.7115], ["N", 0.6603, 0.3165, 0.9581], ["Al", 0.854, 0.2184, 0.7194], ["N", 0.9274, 0.2498, 0.9167], ["O", 0.0842, 0.5215, 0.792], ["O", 0.9121, 0.773, 0.861], ["O", 0.5015, 0.2666, 0.8534], ["O", 0.603, 0.9846, 0.7544], ["Al", 0.1624, 0.9911, 0.6557], ["O", 0.9387, 0.4644, 0.8588], ["O", 0.7935, 0.8951, 0.9034], ["O", 0.3334, 0.2944, 0.7926], ["O", 0.0231, 0.0136, 0.6372], ["Mg", 0.9864, 0.5275, 0.7205], ["Mg", 0.6791, 0.0055, 0.6644], ["Mg", 0.8636, 0.2709, 0.8759], ["Al", 0.5491, 0.8214, 0.7715], ["O", 0.9419, 0.7479, 0.9171], ["Mg", 0.5303, 0.4209, 0.775], ["O", 0.9462, 0.1326, 0.7327], ["O", 0.0782, 0.7148, 0.7434], ["O", 0.6994, 0.5804, 0.7593], ["O", 0.1767, 0.3608, 0.9648], ["O", 0.6648, 0.833, 0.6391], ["O", 0.1628, 0.32, 0.6398], ["O", 0.4091, 0.7472, 0.7979], ["O", 0.2976, 0.6518, 0.8548], ["O", 0.3455, 0.9658, 0.7101], ["Al", 0.625, 0.8361, 0.8853], ["O", 0.6606, 0.8417, 0.963], ["O", 0.7943, 0.1438, 0.9651], ["Mg", 0.0876, 0.2304, 0.8946], ["O", 0.6627, 0.3262, 0.6406], ["O", 0.3264, 0.1614, 0.9648], ["N", 0.3312, 0.4817, 0.691], ["O", 0.1547, 0.8379, 0.9633], ["O", 0.8988, 0.8686, 0.736], ["Al", 0.5036, 0.1838, 0.6591], ["Mg", 0.1074, 0.5689, 0.8347], ["Mg", 0.6606, 0.4995, 0.6664], ["O", 0.0969, 0.6314, 0.9138], ["Mg", 0.8312, 0.3201, 0.6628], ["N", 0.6552, 0.193, 0.8963], ["O", 0.8506, 0.6564, 0.9652], ["O", 0.92, 0.7715, 0.7996], ["Mg", 0.0405, 0.6834, 0.7846], ["N", 0.4931, 0.4847, 0.6407], ["Mg", 0.1645, 0.5158, 0.6648], ["Al", 0.1639, 0.8255, 0.713], ["O", 0.8428, 0.3331, 0.7466], ["O", 0.1411, 0.0366, 0.8368], ["Mg", 0.5864, 0.1576, 0.8345], ["Mg", 0.0765, 0.4431, 0.9324], ["Mg", 0.3328, 0.1131, 0.7818], ["O", 0.3582, 0.6611, 0.9634], ["Mg", 0.669, 0.3263, 0.7199], ["N", 0.5019, 0.483, 0.9585], ["Al", 0.0171, 0.6796, 0.9449], ["Mg", 0.3419, 0.5162, 0.8752], ["Mg", 0.4819, 0.6566, 0.6549], ["O", 0.1086, 0.046, 0.9012], ["O", 0.0132, 0.3695, 0.6984], ["O", 0.9893, 0.493, 0.6404], ["Mg", 0.4227, 0.3675, 0.831], ["O", 0.005, 0.5203, 0.9642], ["O", 0.1418, 0.7703, 0.8235], ["O", 0.7103, 0.8478, 0.7896], ["O", 0.5561, 0.6571, 0.8722], ["O", 0.2011, 0.1146, 0.7483], ["Al", 0.3398, 0.4895, 0.9475], ["N", 0.0147, 0.1663, 0.7959], ["O", 0.4269, 0.2595, 0.9101], ["Mg", 0.3617, 0.1557, 0.7207], ["O", 0.1263, 0.1888, 0.6892], ["N", 0.6942, 0.1634, 0.6957], ["O", 0.0921, 0.9258, 0.6927], ["Al", 0.3331, 0.3488, 0.6605], ["O", 0.4818, 0.9743, 0.9651], ["O", 0.8639, 0.9752, 0.6809], ["N", 0.3283, 0.1671, 0.6438], ["O", 0.2468, 0.3184, 0.8549], ["O", 0.1404, 0.677, 0.6903], ["Al", 0.484, 0.2997, 0.9471], ["Mg", 0.3305, 0.8229, 0.6632], ["Al", 0.7558, 0.2348, 0.9346], ["O", 0.9531, 0.1573, 0.8566], ["Mg", 0.998, 0.6675, 0.6598], ["Al", 0.5276, 0.0036, 0.8862], ["N", 0.1703, 0.8418, 0.6405]]}, "definitions": "The barrier for holes is the channel's valence edge less the insulator's, and that for electrons is the insulator's conduction edge less the channel's. By our own rule, the glass's valence edge passes over one filled level for every 20 anions, which in oxides usually puts it 0.2 to 0.7 eV under the highest, and with nitrogen can put it further. Its conduction edge passes over up to as many empty levels that are spread over fewer than ten atoms.", "run_times": ["r²SCAN and HSE06 on the channel's crystal (8 atoms): 8 s on 16 vCPUs (Intel Xeon).", "melt, quench and vibrations of the glass with PET-MAD, 6 runs (136 atoms): 2,741 to 2,899 s each on 4 vCPUs (AMD EPYC).", "r²SCAN relaxation of the glass in the DFT code, 6 runs (136 atoms): 230 to 442 s each on 16 vCPUs (Intel Xeon).", "levels of the glass in the DFT code, once with HSE06 and twice with dielectric-dependent PBE0, 6 runs (136 atoms): 457 to 921 s each on 16 vCPUs (Intel Xeon).", "melt and quench of the insulator on the channel with PET-MAD, 10 runs (304 atoms): 1,150 to 2,002 s each on 16 vCPUs (AMD EPYC).", "r²SCAN relaxation of the stack in the DFT code, 10 runs (400 atoms): 253 to 696 s each on 16 vCPUs (Intel Xeon)."]}